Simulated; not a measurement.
{"formula": "Cd3BeTe4", "space_group": "I-42m", "property": "point defect", "of": {"defect": "interstitial H"}, "method": {"name": "DD-RSH-CAM supercell at one k-point, with the atoms held where r²SCAN+rVV10 left them after a search in PBEsol, and corrected for its size", "program": "VASP 6.6.1, with our DFT code for the band gap and the permittivities, and pydefect 0.10.1 for the correction", "known_error": "Hydrogen's levels were 0.13 eV from measured ones on average in eight semiconductors."}, "notes": ["Charges from +1 to −1 were calculated, in a supercell of 48 atoms whose images lie 11.8 Å apart. There, at one mean-value k-point, away from Γ, VASP relaxed ten defect structures with PBEsol, and then, with r²SCAN+rVV10, the best at each charge that the defect held. A relaxation stops, often at its first step in the second functional, once it is predicted to gain under 4 meV more in the first or 8 meV in the second, and that gain is counted. One that runs out of steps may have up to 50 meV left. The size correction (after Kumagai and Oba) uses a static permittivity of 10.1 to 10.4 by axis.", "Only its likeliest places were calculated, so a lower one may have been missed. Only the nearest neighbours are listed, so longer bonds may be left out.", "The remaining notes are on the crystal's structure and ground state.", "The gap in r²SCAN+rVV10 is typically 20 to 30% too narrow, by our tests.", "With spin–orbit coupling a gap in r²SCAN+rVV10 is usually too narrow, so it needn't be nearer the real one than the gap without."], "structure": {"cell": {"a": 6.305, "c": 12.496}, "sites": [["Cd", "2a", 0, 0, 0], ["Cd", "4d", 0, 0.5, 0.25], ["Be", "2b", 0, 0, 0.5], ["Te", "8i", 0.2248, 0.2248, 0.3857]], "relaxed_in": "r²SCAN+rVV10", "starting_structure": "a calculated one from the Alexandria database"}, "values": {"host_band_gap_eV": 2.42, "stable_charges": [1, -1], "transition_levels": [{"charges": "+1/-1", "above_valence_band_eV": 1.1, "below_conduction_band_eV": 1.32}]}, "ground_state": {"method": "r²SCAN+rVV10", "program": "our DFT code", "energy_above_hull_meV_per_atom": 15, "magnetic_order": "none"}, "notes_on_the_results": {"notes": ["VASP then ran DD-RSH-CAM on three of the defect's structures and on the perfect cell, with the atoms held. Those are the states that were stable in r²SCAN or might become so, and the hybrid hasn't tested any other charge. The valence-band top is the perfect cell's highest level, moved by r²SCAN's step from its k-point to the true top, and the gap of 2.4 eV is DD-RSH-CAM's by our DFT code. These values leave out spin–orbit coupling, which narrows the ground state's gap by 0.27 eV. DD-RSH-CAM's share of exact exchange falls from 100% at short range to 13% at long range, which is the inverse of the crystal's electronic permittivity, and is half way between at 0.4 Å.", "As the Fermi level rises through the gap, the defect's charge goes from +1 to −1. (+1/−1) lies 1.10 eV above the valence-band top and 1.32 eV below the conduction-band bottom. It takes more than one electron at once (negative U), and there the charge 0 lies 0.47 eV higher.", "Counting from the valence-band top, the study from r²SCAN+rVV10's energies, in HSE06's gap of 2.1 eV, has (+1/−1) at 0.84 eV. That puts (+1/−1) 1.23 eV below HSE06's conduction-band bottom.", "At a charge of +1, it has 1 Te at 1.70 Å and 1 Be at 1.91 Å. At a charge of −1, it has 1 Be at 1.41 Å, and one Be atom has moved 1.4 Å towards it."]}, "run_times": {"this_property": ["Our DFT code, r²SCAN DFPT permittivity and Born charges with their ground state (8 atoms, 75 k-points, 6×6×6 k-mesh for the density and further k-points of its own for the field's response): 26 s on 16 vCPUs (AMD EPYC).", "Our DFT code, RPA@r²SCAN dielectric matrix at one q-point with its ground state (8 atoms, 4 k-points, 1,036 empty bands, 150 eV screening cutoff): 32 s on 16 vCPUs (AMD EPYC).", "Our DFT code, DD-RSH-CAM single point (8 atoms, 75 k-points): 87 s on 16 vCPUs (AMD EPYC).", "Our DFT code, DD-RSH-CAM's screened stand-in single point with band energies (8 atoms, 75 k-points, bands at 2 k-points): 88 s on 16 vCPUs (AMD EPYC).", "Our DFT code, r²SCAN single point, 2 runs (8 atoms): 8 s (36 k-points) and 11 s (147 k-points) on 4 vCPUs (AMD EPYC).", "Our DFT code, r²SCAN single point with band energies, 2 runs (8 atoms, 36 k-points): 7 s (bands at 3 k-points) and 16 s (bands at 39 k-points) on 4 vCPUs (AMD EPYC).", "Our DFT code, HSE06 single point with band energies (8 atoms, 75 k-points, bands at 2 k-points): 69 s on 16 vCPUs (AMD EPYC).", "Our DFT code, r²SCAN single point with band energies (8 atoms, 75 k-points, bands at 4 k-points): 9 s on 4 vCPUs (AMD EPYC).", "Our DFT code, r²SCAN DFPT Γ-point phonons, permittivity and Born charges with their ground state (8 atoms, 75 k-points, 6×6×6 k-mesh for the density and further k-points of its own for the field's response): 51 s on 16 vCPUs (AMD EPYC).", "pydefect, finite-size charge corrections, 12 runs: 2 to 3 s each on 4 vCPUs, summing to 26 s.", "Its runs, timed or not, include those on the perfect crystal, and the semilocal search for the defect's structures."]}}